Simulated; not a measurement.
{"formula": "MgHf2Rh4Zn", "space_group": "R-3m", "property": "surface energy and work function", "of": {"face": "(0 0 0 1)", "termination": "half a plane of Mg, with Rh at 0.91 Å beneath it as cut"}, "method": {"name": "r²SCAN on a slab", "program": "dft", "known_error": "In our r²SCAN tests, work functions were 0.2 eV too low on average and up to 0.7 (37 faces of 16 crystals), and five elements' mean surface energies within 21% of measurement; compounds' are untested."}, "notes": ["The surface stress is rough: in our test on one face of a metal, it went from 0.8 to 1.9 N/m with the mesh and the thickness.", "The cut leaves half of one plane on each side, and a face that ends in a whole plane can have very different values.", "The cut breaks 23.5 Mg–Rh (2.72 Å), 17.6 Mg–Hf (3.16 Å), 17.6 Rh–Rh (3.15 Å) and 11.7 Hf–Rh (2.76 Å) bonds per nm², for the two new faces together.", "The slab is bare and stoichiometric. A learned potential (PET-OMat) chose its cut and starting positions, from which r²SCAN relaxed it. A reconstruction may have been missed, and no other thickness was tried.", "The values leave out spin–orbit coupling."], "structure": {"cell": {"a": 4.437, "c": 21.763}, "sites": [["Mg", "3a", 0, 0, 0], ["Hf", "6c", 0, 0, 0.2483], ["Rh", "6c", 0, 0, 0.1252], ["Rh", "6c", 0, 0, 0.3753], ["Zn", "3b", 0, 0, 0.5]], "relaxed_in": "r²SCAN", "starting_structure": "a calculated one from the Alexandria database", "slab": {"atoms": 32, "thickness_A": 14.5, "surface_cell": {"a": 4.44, "b": 7.69, "gamma": 90.0}}}, "values": {"surface_energy_J_per_m2": 2.29, "work_function_eV": 3.76, "tensile_surface_stress_averaged_over_directions_N_per_m": 1.6, "outer_atoms_move_out_from_slab_middle_A": {"Mg": 0.06}}, "ground_state": {"method": "r²SCAN", "program": "dft", "energy_above_hull_meV_per_atom": 3, "magnetic_order": "none"}, "notes_on_the_results": {"notes": ["Another cut of this face gives 2.24 J/m², as the mean of its two sides."]}, "run_times": {"this_property": ["The learned potential PET-OMat, first guess at the structure, which DFT may not use (8 atoms): 11 s on 4 vCPUs (AMD EPYC).", "The learned potential PET-OMat, screening and relaxations of candidate slabs, 3 runs (at most 112 atoms): from 21 s (1 face) to 2.6 min (15 faces) on 16 vCPUs (AMD EPYC), summing to 3.7 min.", "r²SCAN relaxation in a fixed cell, 5 runs (cell with vacuum): from 18 s (16 atoms, 81 k-points, 4 steps) to 2.2 min (48 atoms, 25 k-points, 4 steps) on 16 vCPUs, summing to 5.2 min.", "r²SCAN single point, 9 runs: from 24 s (16 atoms, 169 k-points, cell with vacuum) to 2.1 min (16 atoms, 936 k-points) on 16 vCPUs, summing to 9.4 min.", "r²SCAN single point (8 atoms, 1,521 k-points): 78 s on 4 vCPUs (Intel Xeon).", "Together these used 5.0 vCPU-hours.", "These runs were for 5 cuts of its faces together."]}}